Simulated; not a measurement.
{"formula": "Y6Sb2Te3S", "space_group": "C2/m", "property": "electric field gradients and quadrupole couplings", "method": {"name": "r²SCAN+rVV10", "program": "dft", "known_error": "In our tests on 74 crystals, 83 quadrupole couplings of various elements lay typically 10% from the measured ones, and within 25% four times in five, though small ones can be far off."}, "notes": ["The gradients are for atoms at rest. Vzz is the tensor's principal value of largest size. A coupling is the size of eQVzz/h, for the isotope's tabulated quadrupole moment Q (Stone, IAEA, INDC(NDS)-0833, 2021). A site's number counts its element's sites in the structure's order.", "Spin–orbit coupling is left out, which can move the gradients at and beside Sb and Te. In our tests it moved some heavy elements' by next to nothing, and Bi's in Bi₂Se₃ by over half."], "structure": {"cell": {"a": 18.797, "b": 4.261, "c": 8.612, "beta": 103.99}, "sites": [["Y", "4i", 0.149, 0, 0.5786], ["Y", "4i", 0.167, 0, 0.0764], ["Y", "4i", 0.4998, 0, 0.2859], ["Sb", "4i", 0.334, 0, 0.1693], ["Te", "2a", 0, 0, 0], ["Te", "4i", 0.3292, 0, 0.6633], ["S", "2c", 0, 0, 0.5]], "relaxed_in": "r²SCAN+rVV10", "starting_structure": "a calculated one from the Alexandria database"}, "values": {"sites": {"Y1": {"Vzz_1e21_V_per_m2": 2.99, "asymmetry": 0.37}, "Y2": {"Vzz_1e21_V_per_m2": 0.52, "asymmetry": 0.45}, "Y3": {"Vzz_1e21_V_per_m2": -3.48, "asymmetry": 0.25}, "Sb": {"Vzz_1e21_V_per_m2": 2.11, "asymmetry": 0.8, "Vzz_axis": "towards a neighbouring Y", "isotope": "121Sb", "quadrupole_coupling_size_MHz": 27.7, "highest_NQR_line_MHz": 7.57}, "Te1": {"Vzz_1e21_V_per_m2": 7.86, "asymmetry": 0.75}, "Te2": {"Vzz_1e21_V_per_m2": 4.46, "asymmetry": 0.46}, "S": {"Vzz_1e21_V_per_m2": -1.79, "asymmetry": 0.52, "isotope": "33S", "quadrupole_coupling_size_MHz": 3.0, "highest_NQR_line_MHz": 1.57}}}, "ground_state": {"method": "r²SCAN+rVV10", "program": "dft", "energy_above_hull_meV_per_atom": 34, "magnetic_order": "none"}, "notes_on_the_results": {"notes": ["By Löwdin's projections, Sb's p orbital along the axis of Vzz holds 1.33 electrons, and the two across it 1.33 each on average. These counts move charge from anions to cations, so they compare only between sites with like neighbours, and to about 0.03 electron. In our tests an imbalance of under 0.2 electron followed the gradient poorly.", "At Y1, Y2, Y3, Te1, Te2 and S, a coarser mesh of k-points may change the gradient by up to a quarter, or by 0.04 × 10²¹ V/m² where it is small."]}, "run_times": {"this_property": ["r²SCAN+rVV10 single point with electric field gradients, 2 runs (12 atoms): 16 s (288 k-points) and 30 s (600 k-points) on 16 vCPUs (AMD EPYC).", "r²SCAN+rVV10 single point (12 atoms, 288 k-points): 24 s on 16 vCPUs (AMD EPYC).", "Together these used 19 vCPU-minutes."]}}